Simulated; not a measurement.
{"formula": "Sc5Al", "space_group": "Cmmm", "property": "magnetic ground state among collinear orders", "method": {"name": "r²SCAN", "program": "dft", "known_error": "On metals with no moment on V to Ni or in an f shell in our tests, it told rightly whether a magnet has a net moment or is an antiferromagnet in 4 of 7, gave moments to 7 of 18 that have no magnetic order, and made weak magnets' moments several times too large. Its competing phases and elements may have used any of our builds. Put on one zero, their energies agreed within 0.13 meV per atom in nine of ten, but about one magnetic run in fifty ended in another state."}, "notes": ["The moments are spins alone, and a site's is that within a sphere whose radius is about 0.4 of its atom's shortest bond.", "A label such as Sc1 counts that element's sites, in the structure's order."], "caution": "Some of these results are doubtful; see the notes after them.", "values": {"magnetic_order": "antiferromagnetic", "kind_of_order_is_decided_in_this_method": true, "net_moment_μB_per_formula_unit": 0.0, "site_moments_μB": {"Sc1": [0.26, -0.26], "Sc2": [0.28, -0.28], "Sc3": [0.42, -0.42]}, "list_of_orders": [{"order": "the ground state's order (spins opposed in half of the Sc1–Sc3 pairs at 3.11 Å, none of the Sc2–Sc2 pairs at 3.24 Å, none of the Sc3–Sc3 pairs at 3.40 Å and half of the Sc1–Sc1 pairs at 4.47 Å)", "energy_meV_per_magnetic_atom": -3.0}, {"order": "spins opposed in none of the Sc1–Sc3 pairs at 3.11 Å, all of the Sc2–Sc2 pairs at 3.24 Å, all of the Sc3–Sc3 pairs at 3.40 Å and none of the Sc1–Sc1 pairs at 4.47 Å", "energy_meV_per_magnetic_atom": -1.8}, {"order": "parallel spins", "energy_meV_per_magnetic_atom": 0}]}, "structure": {"cell": {"a": 4.49, "b": 13.814, "c": 4.45}, "sites": [["Sc", "2a", 0, 0, 0], ["Sc", "4i", 0, 0.3353, 0], ["Sc", "4j", 0, 0.1583, 0.5], ["Al", "2c", 0.5, 0, 0.5]], "relaxed_in": "r²SCAN", "starting_structure": "a calculated one from the Alexandria database"}, "ground_state": {"method": "r²SCAN", "program": "dft", "energy_above_hull_meV_per_atom": 56}, "notes_on_the_results": {"notes": ["By their coarse meshes of k-points, the list's energies can be several meV off.", "Spins are opposed in half of the Sc1–Sc3 pairs at 3.12 Å and in half of the Sc2–Sc3 pairs at 3.16 Å. The spins form (001) layers 2.2 Å apart, two up and two down. DFT often gives a metal weak moments that the real one lacks, so this one's may not be real.", "This is the lowest state found from 31 collinear starts. The list's distances and energies, per Sc, are from rougher runs with fewer k-points, on the structure relaxed from parallel spins. With the two compared states relaxed and with the full k-points, this state lies 7.3 meV per Sc below parallel spins. The list leaves out further states, from +3.5 up.", "In its magnetic order, a distortion shifts atoms by up to 0.03 Å, which is averaged out in the structure that is given."]}}